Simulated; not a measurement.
{"material": "an amorphous solid of 59.2% SiO₂, 40.8% CaO by moles", "nominal_atomic_percent": {"Ca": 15.74, "O": 61.42, "Si": 22.84}, "how_its_cells_were_made": "The learned potential PET-MAD-S 1.6 cooled 6 melts of about 101 atoms (starting temperature 3500 to 4100 K) at 78 to 89 K/ps, with its pressure corrected to DFT's, to 45% of their starting temperature, and then to 300 K in a few ps. VASP, in r²SCAN+rVV10 without spin, then relaxed each glass's atoms and volume at 0 K. Springs kept the hot anions from pairing. So fast a quench leaves more disorder than a real glass has, and the composition may really crystallise or unmix.", "cell": "Number 1 of 6. One cell's values scatter about the glass's.", "atoms_in_the_cell": {"Ca": 16, "O": 62, "Si": 23}, "structure": {"method": "A learned potential's quench, last relaxed in r²SCAN+rVV10 by our DFT code.", "cubic_cell_side_angstrom": 11.097, "positions_angstrom": {"Ca": [[5.45, 6.24, 4.33], [5.0, 0.76, 8.92], [10.48, 9.09, 7.05], [10.94, 3.99, 10.8], [3.91, 2.4, 0.42], [10.48, 0.22, 9.71], [8.52, 4.11, 3.01], [5.19, 6.8, 8.31], [3.65, 2.23, 4.47], [6.27, 3.48, 6.37], [10.49, 1.65, 6.52], [6.3, 10.48, 4.05], [7.37, 1.37, 0.02], [7.38, 9.01, 9.87], [7.91, 7.48, 2.24], [2.7, 4.76, 2.78]], "O": [[5.74, 6.89, 2.11], [8.49, 7.95, 6.09], [1.08, 4.65, 6.07], [4.35, 8.99, 1.39], [3.76, 4.26, 5.56], [3.0, 6.59, 3.99], [4.48, 4.63, 10.62], [2.2, 5.82, 9.75], [0.56, 7.09, 5.05], [0.44, 7.06, 8.35], [2.54, 3.73, 7.95], [0.63, 0.91, 0.75], [1.17, 0.13, 3.14], [4.42, 3.29, 2.47], [8.76, 10.44, 0.08], [1.71, 2.91, 3.69], [0.09, 7.48, 11.0], [3.4, 10.08, 10.2], [5.5, 4.56, 8.23], [0.36, 2.49, 9.01], [11.07, 4.89, 3.75], [8.07, 7.26, 0.04], [2.9, 8.11, 8.68], [6.93, 5.79, 6.24], [3.38, 10.41, 7.68], [0.99, 9.98, 8.83], [7.65, 9.75, 2.46], [5.62, 1.43, 3.79], [7.16, 4.87, 10.24], [9.7, 5.6, 6.03], [9.5, 11.09, 7.69], [5.34, 7.57, 10.5], [3.41, 6.5, 0.94], [7.39, 10.38, 6.25], [2.94, 1.72, 9.57], [3.14, 0.24, 1.37], [6.42, 3.95, 4.07], [10.14, 2.64, 4.61], [8.21, 6.22, 3.99], [4.43, 1.48, 6.7], [2.81, 0.14, 5.16], [1.3, 9.51, 1.04], [7.06, 2.66, 1.86], [9.59, 2.04, 11.08], [6.06, 8.44, 5.12], [2.14, 4.18, 0.61], [6.5, 8.45, 7.84], [0.24, 10.61, 5.57], [9.51, 8.47, 9.04], [9.58, 0.48, 2.25], [9.67, 5.78, 9.71], [5.81, 2.56, 10.03], [0.95, 7.31, 2.44], [2.0, 9.04, 4.19], [10.69, 2.95, 2.11], [1.78, 1.4, 7.17], [9.08, 5.01, 1.01], [7.14, 0.12, 8.83], [10.0, 8.89, 1.88], [2.84, 6.16, 7.22], [5.42, 0.13, 0.17], [7.88, 1.87, 6.85]], "Si": [[10.31, 1.58, 1.32], [2.03, 6.78, 8.48], [0.3, 8.26, 1.3], [10.38, 7.27, 9.57], [0.01, 5.56, 5.25], [7.03, 8.75, 6.37], [5.8, 4.13, 9.72], [8.28, 6.36, 5.6], [1.57, 10.99, 1.61], [0.16, 3.21, 3.66], [1.7, 7.49, 3.91], [5.93, 2.82, 2.99], [2.53, 9.69, 8.9], [2.63, 4.63, 6.62], [8.96, 10.17, 1.65], [7.93, 0.38, 7.44], [1.9, 2.36, 8.55], [4.16, 10.32, 0.51], [1.44, 10.5, 4.57], [8.4, 5.73, 10.86], [3.12, 0.58, 6.7], [4.82, 7.45, 0.92], [3.06, 5.3, 11.0]]}}, "density": {"method": "The volume that VASP's r²SCAN+rVV10 gave after the learned potential's quench.", "known_error": "It was 4% from the measured density (root mean square) in 45 oxide glasses and dense films.", "g_per_cm3": 2.77}, "thermal_conductivity": {"method": "Calculated by the harmonic theory of Allen and Feldman, in r²SCAN+rVV10 without spin, by our plane-wave PAW DFT code. That relaxed the cell's atoms again at its volume, to 0.003 eV/Å, and found its force constants by perturbation theory, at 500 eV and Γ. They were interpolated to 4×4×4 wavevectors, with the long-ranged forces of the Born charges. A mode's diffusivity sums its couplings to the others by the heat flux, and we gave that sum's delta function a Gaussian's standard deviation of 1.3 meV, which is four spacings of the lower half of the modes. The modes have Bose–Einstein statistics, and the structure is frozen at every temperature. Anharmonicity, the long free paths of sound waves, any electrons' heat and a film's interfaces are left out.", "known_error": "It usually reads low, and it failed its check on films. For about 55 bulk oxide glasses at room temperature, it gave a median 0.8 of the measured value, and 0.65 to 1.1 for eight in ten. About a quarter of those were measured as diffusivities, which we multiplied by our own heat capacities. For 19 oxide and nitride films the median was 0.8 too, but that range was 0.5 to 1.6, and it predicted the changes between one laboratory's films no better than assuming none. In–Zn and In–Ga–Zn oxides read 0.45 to 0.75, and no oxide of Hf or Zr could be checked. Other temperatures are nearly unchecked, and the cold values can be much lower still, as Si₃N₄'s was at 100 K.", "at_300_k_w_per_m_k": 0.844, "along_x_y_and_z_at_300_k_w_per_m_k": [0.735, 0.956, 0.84], "by_temperature_w_per_m_k": {"100 K": 0.457, "150 K": 0.618, "200 K": 0.722, "250 K": 0.793, "300 K": 0.844, "400 K": 0.912, "500 K": 0.954, "600 K": 0.981}}, "dielectric_response": {"method": "Perturbation theory in r²SCAN+rVV10 by our DFT code, on a shifted 2×2×2 mesh, with the ions' part from the harmonic modes at Γ. One soft mode can dominate that part in a cell.", "known_error": "These weren't themselves checked against measurements. In 356 oxide cells both constants were a median 2% above those of a method in VASP, whose static constant erred by about 25% against measured oxides. That one was 1.6 to 1.8 times too high for five of nine films with much La or Zr, and only 0.4 to 0.6 of the four highest measured constants, those of Nb₂O₅, SrTa₂O₆, LaLuO₃ and a bismuth borate.", "electronic_dielectric_constant": 2.62, "static_dielectric_constant": 8.25, "mean_born_charges_e": {"Ca": 2.36, "O": -1.76, "Si": 3.1}}, "run_times": ["r²SCAN+rVV10 relaxation, perturbation theory with a field and Allen–Feldman sums in our DFT code (101 atoms): 649 s on 16 vCPUs (AMD EPYC)."]}